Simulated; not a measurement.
{"formula": "Li3YAc2Se6", "space_group": "C2/m", "property": "Bader charges", "method": {"name": "r²SCAN+rVV10, with Bader's analysis of the density", "program": "our DFT code", "known_error": "In our tests on over 100 crystals, our DFT code's and VASP's mean charges of an element differed by 0.01 e in the median, and by about 0.3 e at most, in perchlorates, where our DFT code's match a calculation with all the electrons."}, "notes": ["Sites are numbered by element in the order of the structure's list, and are given only where an element's atoms differ by 0.05 e or more.", "A Bader charge is not an oxidation state: in a salt it's usually smaller, and in an alloy it also counts how the atoms share the space.", "Our own script averages the atoms' charges, and gives any maximum of the density on a bond between two like atoms of a non-metal or metalloid to those atoms.", "The values leave out spin–orbit coupling.", "The remaining notes are on the crystal's structure and ground state.", "The gap in r²SCAN+rVV10 is typically 20 to 30% too narrow, by our tests."], "structure": {"cell": {"a": 17.924, "b": 4.244, "c": 7.876, "beta": 90.7}, "sites": [["Li", "2a", 0, 0, 0], ["Li", "4i", 0.3781, 0, 0.774], ["Y", "2c", 0, 0, 0.5], ["Ac", "4i", 0.307, 0, 0.2446], ["Se", "4i", 0.1572, 0, 0.0254], ["Se", "4i", 0.1592, 0, 0.4728], ["Se", "4i", 0.4843, 0, 0.2541]], "relaxed_in": "r²SCAN+rVV10", "starting_structure": "a calculated one from the Alexandria database"}, "values": {"mean_charges_e": {"Li": 0.9, "Y": 1.97, "Ac": 1.98, "Se": -1.44}, "charges_of_unlike_sites_e": {"Se1": -1.45, "Se2": -1.4, "Se3": -1.46}, "mean_basin_volumes_Å3": {"Li": 4.1, "Y": 15.3, "Ac": 25.0, "Se": 37.0}}, "ground_state": {"method": "r²SCAN+rVV10", "program": "our DFT code", "energy_above_hull_meV_per_atom": 26, "magnetic_order": "none"}, "run_times": {"this_property": ["Our DFT code, r²SCAN+rVV10 single point with Bader charges (12 atoms, 150 k-points): 34 s on 16 vCPUs (Intel Xeon)."]}}